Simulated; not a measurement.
{"formula": "Rb2Cu2HfTe4", "space_group": "C222", "property": "relaxed structure and formation energy", "method": {"name": "r²SCAN+rVV10", "program": "dft"}, "notes": ["A learned potential took the relaxation's first steps, and DFT finished it. No distortion of lower symmetry was looked for, except any that an order of spins or orbitals brings, so the crystal may be unstable against one.", "The values with spin–orbit coupling rest on a further run, with no atom moved. All the others leave it out.", "The hull is built from a list of measured and predicted phases of these elements, in the same method. Most of those were relaxed by a learned potential and then loosely by DFT, which in a few left the potential's cell as it was.", "In our tests the cohesive energies of 22 transition metals missed by 0.4 eV per atom on average, and a compound carries its elements' errors in proportion.", "A label such as Cu1 counts that element's sites, in the structure's order.", "The formation energy is relative to bcc Rb, fcc Cu, hcp Hf and trigonal Te.", "Our list of phases has no other structure of this formula, so none was compared.", "r²SCAN+rVV10 puts Cu's and Ag's filled d levels too high, so such a compound's gap is typically 0.6 to 1.1 eV too narrow, and can close."], "structure": {"cell": {"a": 6.155, "b": 14.748, "c": 6.151}, "sites": [["Rb", "4k", 0.25, 0.25, 0.2471], ["Cu", "2a", 0, 0, 0], ["Cu", "2c", 0.5, 0, 0.5], ["Hf", "2b", 0, 0.5, 0], ["Te", "8l", 0.2418, 0.1026, 0.7418]], "relaxed_in": "r²SCAN+rVV10", "before_relaxation": {"source": "a calculated one, made by putting other elements into a structure from the Materials Project or the Crystallography Open Database and relaxing it with the learned potential PET-OMat", "space_group": "C222", "cell": {"a": 6.265, "b": 14.89, "c": 6.263}, "sites": [["Rb", "4k", 0.25, 0.25, 0.2467], ["Cu", "2a", 0, 0, 0], ["Cu", "2c", 0.5, 0, 0.5], ["Hf", "2b", 0, 0.5, 0], ["Te", "8l", 0.2445, 0.1017, 0.7443]]}}, "values": {"formation_energy_eV_per_atom": -0.85, "energy_above_hull_meV_per_atom": 0, "cohesive_energy_eV_per_atom": 3.81, "band_gap_eV": 1.51, "gap_is_direct": false, "least_direct_gap_eV": 1.82, "density_g_per_cm3": 5.87, "volume_Å3_per_atom": 31.02, "magnetic_order": "none", "formation_energy_with_spin_orbit_eV_per_atom": -0.845, "band_gap_with_spin_orbit_eV": 1.5, "least_direct_gap_with_spin_orbit_eV": 1.8, "dimensions_of_bonding": 3, "is_polar": false, "nearest_neighbours_Å": {"Cu–Te": 2.65, "Hf–Te": 2.71, "Rb–Te": 3.73}, "neighbours": {"Rb": "8 Te at 3.73 to 3.81 Å [RbTe₈ cube]", "Cu1": "4 Te at 2.65 Å and 2 Hf at 3.08 Å [CuTe₄ tetrahedron]", "Cu2": "4 Te at 2.65 Å and 2 Hf at 3.08 Å [CuTe₄ tetrahedron]", "Hf": "4 Te at 2.71 Å and 4 Cu at 3.08 Å [HfTe₄ tetrahedron]", "Te": "2 Cu at 2.65 Å, 1 Hf at 2.71 Å and 4 Rb at 3.73 to 3.81 Å"}, "lowest_mixture_of_other_formulas": [{"formula": "RbCuHfTe3", "space_group": "P2_1/m", "share_of_atoms": 0.533, "formation_energy_eV_per_atom": -0.906, "structure_is_from": "OQMD"}, {"formula": "RbCu2Te2", "space_group": "I4/mmm", "share_of_atoms": 0.222, "formation_energy_eV_per_atom": -0.502, "structure_is_from": "OQMD"}, {"formula": "Rb4HfTe4", "space_group": "P4_2/nmc", "share_of_atoms": 0.2, "formation_energy_eV_per_atom": -1.214, "structure_is_from": "Alexandria"}, {"formula": "Cu", "share_of_atoms": 0.044}], "energy_above_that_mixture_meV_per_atom": -12}, "notes_on_the_results": {"notes": ["Through its 4 Te, each Cu shares edges with 2 Hf, and corners with 4 Cu (Cu–Te–Cu 110°). Through its 4 Te, Hf shares edges with 4 Cu. That count leaves out Rb.", "The relaxed crystal is itself among the listed phases, one built by analogy with a form of Rb₂Cu₂ZrTe₄.", "No moments survive from a start with parallel spins.", "The band gap is indirect, from the zone-boundary point k = (0, 0, 0.5) to the zone-boundary point k = (0, 1, 0). The least direct gap lies at the zone-boundary point k = (0, 0, 0.5). Here k is in the reciprocal axes of the conventional cell."], "on_the_method": {"known_error": "On compounds with a large volume per atom in our tests, it missed measured formation enthalpies by 0.06 eV per atom and volumes by 1.7% on average. Its competing phases and elements may have used any of our builds. Put on one zero, their energies agreed within 0.13 meV per atom in nine of ten, but about one magnetic run in fifty ended in another state."}}, "run_times": {"relaxation_and_ground_state": ["The learned potential PET-MAD, first guess at the structure, which DFT may not use (9 atoms): 13 s on 4 vCPUs (AMD EPYC).", "r²SCAN+rVV10 single point, 3 runs (9 atoms): from 11 s (24 k-points) to 29 s (144 k-points) on 4 vCPUs (Intel Xeon), summing to 58 s.", "r²SCAN+rVV10 relaxation (9 atoms, 36 k-points, 5 steps): 22 s on 4 vCPUs (Intel Xeon).", "r²SCAN+rVV10 single point with band energies (9 atoms, 36 k-points, bands at 64 k-points): 15 s on 16 vCPUs (Intel Xeon).", "r²SCAN+rVV10 single point with band energies, 2 runs (9 atoms, 36 k-points): 12 s (bands at 7 k-points) and 18 s (bands at 16 k-points) on 4 vCPUs (Intel Xeon).", "r²SCAN+rVV10+SOC single point with band energies (9 atoms, 24 k-points, bands at 11 k-points): 19 s on 16 vCPUs (Intel Xeon).", "Together these used 17 vCPU-minutes."]}}